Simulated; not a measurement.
{"formula": "ZrCl2", "space_group": "R3m", "property": "relaxed structure and ground state", "method": {"name": "PBE+D3", "program": "dft", "in_general": "The crystal is relaxed with density functional theory in a plane-wave PAW code, using PBE+D3, with spin. That is PBE, a GGA functional, with the D3(BJ) correction for dispersion forces. DFT starts from a learned potential's guess (PET-MAD or PET-OMat) where that lies near the starting structure, and from the starting structure too where the guess goes far. A few collinear magnetic orders are tried wherever a moment survives, and the relaxation keeps the starting symmetry unless such an order lowers it. All this is at 0 K, for perfectly ordered crystals, without zero-point energy, spin–orbit coupling or a Hubbard U."}, "structure": {"cell": {"a": 3.375, "c": 19.294}, "sites": [["Zr", "3a", 0, 0, 0], ["Cl", "3a", 0, 0, 0.2446], ["Cl", "3a", 0, 0, 0.422]], "relaxed_in": "PBE+D3", "starting_structure": "a measured one from the Crystallography Open Database", "before_relaxation": {"space_group": "R3m", "cell": {"a": 3.382, "c": 19.38}, "sites": [["Zr", "3a", 0, 0, 0], ["Cl", "3a", 0, 0, 0.246], ["Cl", "3a", 0, 0, 0.421]]}}, "values": {"volume_Å3_per_atom": 21.15, "density_g_per_cm3": 4.24, "formation_energy_eV_per_atom": -1.826, "band_gap_eV": 0.81, "least_direct_gap_eV": 1.49, "magnetic_order": "none"}, "measured": ["Measured at an unlisted temperature: a = 3.382 Å and c = 19.380 Å (Vestnik Moskovskogo Universiteta, Khimiya 14, 67, 1973; COD 1530902). The relaxed volume is 0.9% smaller. In the measured cell, the relaxed fractional coordinates put every atom within 0.03 Å of its measured place."], "notes_on_the_results": {"notes": ["Relaxed ZrCl₂: space group R3m, 3 atoms in the primitive cell, 21.15 Å³ per atom, 4.24 g/cm³", "Neighbours: Zr has 6 Cl at 2.59 Å and 6 Zr at 3.37 Å [ZrCl₆ trigonal prism]. Cl1 has 3 Zr at 2.59 Å. Cl2 has 3 Zr at 2.59 Å.", "The strongest bonds, judged by their lengths, form layers, and the shortest contact between those is Cl–Cl at 3.58 Å.", "Formation energy: −1.826 eV per atom, from hcp Zr (space group P6_3/mmc) and Cl₂ molecules.", "Magnetism: no moments. No lower state came from starting with parallel or opposed spins.", "Band gap (PBE+D3): 0.81 eV, indirect, from a point near k = (0.33, 0.34, 0.5) to a point near k = (0.13, 0.13, 0). The least direct gap is 1.49 eV, at the zone-boundary point k = (0, 0, 1.5). Here k is in the reciprocal axes of the conventional cell."]}, "run_times": {"this_calculation": ["PBE+D3 single point, 3 runs: from 1 s (3 atoms, 100 k-points, light settings) to 8 s (3 atoms, 196 k-points, spin-polarised) on 4 vCPUs (Intel Xeon), summing to 12 s.", "PBE+D3 relaxation, 2 runs (3 atoms): 8 s (722 k-points, 4 steps) and 16 s (196 k-points, 7 steps) on 4 vCPUs (Intel Xeon).", "PBE+D3 single point with band energies, 3 runs (3 atoms, 432 k-points): from 4 s (bands at 26 k-points) to 5 s (bands at 215 k-points) on 4 vCPUs (Intel Xeon), summing to 13 s.", "s-dftd3, D3 dispersion energies at several volumes (3 atoms): 1 s on 4 vCPUs (AMD EPYC).", "Together these used 3.3 vCPU-minutes."]}}